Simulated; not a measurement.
{"formula": "Rb2V3Cl8", "space_group": "C2/m", "property": "magnetic ground state among collinear orders", "method": {"name": "r²SCAN+U+rVV10 (U = 1 eV on V)", "program": "dft", "known_error": "On oxides and halides with a U in our tests, it told rightly whether a magnet has a net moment or is an antiferromagnet in 158 of 184, missed measured ordered moments by 0.3 μB on average, and gave an order to 10 of 11 that really have none. Its competing phases and elements may have used any of our builds. Put on one zero, their energies agreed within 0.13 meV per atom in nine of ten, but about one magnetic run in fifty ended in another state."}, "notes": ["The moments are spins alone, and a site's is that within a sphere whose radius is about 0.4 of its atom's shortest bond.", "A label such as V1 counts that element's sites, in the structure's order.", "In our tests on five chlorides and bromides, the gap in r²SCAN with a U was up to 1.5 eV too narrow."], "caution": "Some of these results are doubtful; see the notes after them.", "structure": {"cell": {"a": 15.559, "b": 7.355, "c": 6.457, "beta": 106.79}, "sites": [["Rb", "4i", 0.2601, 0, 0.8249], ["V", "2a", 0, 0, 0], ["V", "4h", 0, 0.2547, 0.5], ["Cl", "4i", 0.0922, 0, 0.3934], ["Cl", "4i", 0.4001, 0, 0.5575], ["Cl", "8j", 0.0911, 0.2367, 0.8872]], "relaxed_in": "r²SCAN+U+rVV10 (U = 1 eV on V)", "starting_structure": "a calculated one from the Alexandria database"}, "values": {"magnetic_order": "ferrimagnetic", "kind_of_order_is_decided_in_this_method": false, "net_moment_μB_per_formula_unit": 3.0, "magnetisation_T": 0.099, "site_moments_μB": {"V1": 2.49, "V2": [2.49, -2.49]}, "list_of_orders": [{"order": "the ground state's order (spins opposed in all of the V2–V2 pairs at 3.66 Å, half of the V1–V2 pairs at 3.75 Å, none of the V1–V1 pairs at 6.47 Å and half of the V1–V2 pairs at 7.69 Å)", "energy_meV_per_magnetic_atom": -4.8}, {"order": "spins opposed in all of the V2–V2 pairs at 3.66 Å, half of the V1–V2 pairs at 3.75 Å, all of the V1–V1 pairs at 6.47 Å and half of the V1–V2 pairs at 7.69 Å", "energy_meV_per_magnetic_atom": -4.7}, {"order": "spins opposed in all of the V2–V2 pairs at 3.66 Å, all of the V1–V2 pairs at 3.75 Å, none of the V1–V1 pairs at 6.47 Å and half of the V1–V2 pairs at 7.69 Å", "energy_meV_per_magnetic_atom": -3.8}, {"order": "parallel spins", "energy_meV_per_magnetic_atom": 0}]}, "ground_state": {"method": "r²SCAN+U+rVV10", "program": "dft", "energy_above_hull_meV_per_atom": 60}, "notes_on_the_results": {"notes": ["By their coarse meshes of k-points, the list's energies can be several meV off.", "The magnetic order is undecided, since the lowest states are too close to rank with confidence. One of them has opposed spins and no net moment, and the values are for another. Spins are opposed in all of the V2–V2 pairs at 3.61 Å and in half of the V1–V2 pairs at 3.73 Å.", "No state is clearly lower than this one, of those found from 13 collinear starts. The list's distances and energies, per V, are from rougher runs with fewer k-points, on the structure relaxed from parallel spins. With the two compared states relaxed and with the full k-points, this state lies 7.6 meV per V below parallel spins. The gap depends on the order: in r²SCAN+U+rVV10 and on the same k-points, another state, with opposed spins and no net moment, has a gap that is 0.09 eV narrower. The list leaves out further states, from −3.3 up.", "In its magnetic order, a distortion shifts atoms by up to 0.01 Å, which is averaged out in the structure that is given."]}}